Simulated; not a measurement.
{"formula": "MgHf5Rh6", "space_group": "Immm", "property": "Bader charges", "method": {"name": "r²SCAN, with Bader's analysis of the density", "program": "our DFT code", "known_error": "In our tests on over 100 crystals, our DFT code's and VASP's mean charges of an element differed by 0.01 e in the median, and by about 0.3 e at most, in perchlorates, where our DFT code's match a calculation with all the electrons."}, "notes": ["Sites are numbered by element in the order of the structure's list, and are given only where an element's atoms differ by 0.05 e or more.", "A Bader charge is not an oxidation state: in a salt it's usually smaller, and in an alloy it also counts how the atoms share the space.", "Our own script averages the atoms' charges, and gives any maximum of the density on a bond between two like atoms of a non-metal or metalloid to those atoms.", "Electrons between the atoms, as in an electride, count as an atom's unless the density has a maximum there.", "The values leave out spin–orbit coupling."], "structure": {"cell": {"a": 4.636, "b": 6.266, "c": 13.973}, "sites": [["Mg", "2a", 0, 0, 0], ["Hf", "2d", 0.5, 0, 0.5], ["Hf", "4i", 0, 0, 0.3345], ["Hf", "4j", 0.5, 0, 0.1613], ["Rh", "4h", 0, 0.2426, 0.5], ["Rh", "8l", 0, 0.2534, 0.1716]], "relaxed_in": "r²SCAN", "starting_structure": "a calculated one from the Alexandria database"}, "values": {"mean_charges_e": {"Mg": 1.58, "Hf": 1.65, "Rh": -1.64}, "charges_of_unlike_sites_e": {"Rh1": -1.72, "Rh2": -1.6}, "mean_basin_volumes_Å3": {"Mg": 5.5, "Hf": 13.1, "Rh": 22.0}}, "ground_state": {"method": "r²SCAN", "program": "our DFT code", "energy_above_hull_meV_per_atom": 41, "magnetic_order": "none"}, "run_times": {"this_property": ["Our DFT code, r²SCAN single point with Bader charges (12 atoms, 480 k-points): 27 s on 16 vCPUs (Intel Xeon)."]}}